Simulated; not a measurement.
{"formula": "Y3Te4", "space_group": "Pbam", "property": "orbital make-up of the electronic states", "method": {"name": "r²SCAN+rVV10, with Löwdin's projections of the states", "program": "our DFT code", "known_error": "In our tests on 61 crystals, our DFT code and VASP agreed within 0.05 eV on a centre and 1 point on a share nine times in ten, but another choice of orbitals often changes a share by 10 to 60% of itself, and typically moves a centre by 0.1 eV, or by 0.3 for an early metal's d and 0.7 for a metal's p."}, "notes": ["Our DFT code projects the states on free atoms' orbitals, made orthogonal by Löwdin's method, and our own script averages over energy, so counts and shares are approximate.", "A shell's centre is the mean energy of the middle 80% of its filled states, over all its element's atoms, and its marks are the means around their 10% and 90% points. Its count includes its share of the bonds, so a formally empty shell has one too.", "Energies are from the Fermi level, and states are counted down to −17 eV. A shell may have gaps between its marks, so its centre is a mean and needn't be a level. Weight in a distant band can pull a mark far out, and the centre too.", "Densities of states are of both spins, and are converged to about 5%, except beside narrow peaks and in dips. Those at the Fermi level are averaged over about 0.1 eV, so beside a steep edge they take in its tail.", "The rest of the states lies in shells that aren't named, such as most elements' outer s, or in no orbital, as between the atoms. Most metals' empty p shells aren't projected on, so their neighbours' counts and shares take in part of that weight.", "The d shell of Y is wide enough to take in part of the neighbours' states, so its weight in the filled states and at the Fermi level can be too high.", "These states are calculated without spin–orbit coupling, which would split Te 5p."], "structure": {"cell": {"a": 7.231, "b": 14.933, "c": 4.339}, "sites": [["Y", "2a", 0, 0, 0], ["Y", "4h", 0.0122, 0.2495, 0.5], ["Te", "4g", 0.2376, 0.6638, 0], ["Te", "4h", 0.2415, 0.916, 0.5]], "relaxed_in": "r²SCAN+rVV10", "starting_structure": "a calculated one from the Open Quantum Materials Database"}, "values": {"filled_shells": {"Y 4d": {"electrons_per_atom": 2.0, "centre_eV": null, "lower_mark_eV": null, "upper_mark_eV": -0.7}, "Te 5s": {"electrons_per_atom": 1.7, "centre_eV": -11.87, "lower_mark_eV": -12.3, "upper_mark_eV": -11.1}, "Te 5p": {"electrons_per_atom": 4.6, "centre_eV": -3.46, "lower_mark_eV": -4.8, "upper_mark_eV": -2.3}}, "states_at_the_fermi_level_per_eV_per_atom": 0.26, "mean_states_per_eV_per_atom_in_ranges_from_the_fermi_level": {"−1.5 to 0 eV": 0.096, "−0.3 to 0 eV": 0.26, "0 to 0.3 eV": 0.31, "0 to 1.5 eV": 0.68}, "shares_at_the_fermi_level_percent": {"Y 4d": 86, "Te 5p": 9, "the rest": 5}, "states_at_the_fermi_level_per_eV_per_atom_of_its_element": {"Y 4d": 0.52, "Te 5s": 0.002, "Te 5p": 0.041}}, "ground_state": {"method": "r²SCAN+rVV10", "program": "our DFT code", "energy_above_hull_meV_per_atom": 25, "magnetic_order": "none"}, "notes_on_the_results": {"notes": ["Part of Y 4d lies far down, among the s bands, which pull its lower mark down to −9.4 eV, and can pull its centre too, which comes out at −3.57 eV, so neither is given as a value.", "Within 1.5 eV of the Fermi level the density of states, per eV and atom and averaged over about 0.1 eV, is highest (1.11) at +1.45 eV. Unaveraged, it is under 0.002, as in a gap or a very light band, from about −1.38 to −0.93 eV.", "The remaining notes are on the crystal's structure and ground state.", "The crystal lies 25 meV per atom above another structure of this formula, one built by analogy with a form of Y₃Te₂Se₂, in space group C2/m."]}, "run_times": {"this_property": ["Our DFT code, r²SCAN+rVV10 single point with density of states (14 atoms, 120 k-points, 675-point k-mesh for the density of states): 82 s on 16 vCPUs (Intel Xeon)."]}}